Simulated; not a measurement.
{"formula": "CoPaTe2", "space_group": "R3m", "property": "band gap", "method": {"name": "HSE06, without phonons or spin–orbit coupling", "program": "dft", "known_error": "We have no test on such magnets, and in our tests on four magnetic dioxides of actinides HSE06 missed the measured gap by 0.3 eV on average."}, "notes": ["The least direct gap is taken within one spin.", "Spin–orbit coupling, which is left out, splits the 5f bands of protactinium, and may change this gap markedly.", "HSE06's band edges were sought on its k-mesh, at points where the ground state's bands lie at or near their edges, and where its own levels pointed to a narrower gap. So a place that symmetry doesn't fix is usually taken from those bands, and is only rough.", "HSE06 can open a false gap in a magnetic chalcogenide, pnictide or intermetallic compound of V, Cr, Fe, Co or Ni that is really a metal, or make a real gap far too wide: in one of our tests three times the measured one.", "Coordinates of k are in the reciprocal axes of the conventional cell.", "The remaining notes are on the crystal's structure and ground state.", "Few compounds of Pa have been made, so a missing competing phase is likelier than usual.", "A partly filled 5f shell has several states in r²SCAN, and a calculation can end in one that is up to 0.1 eV per atom above the lowest, with another gap and another ranking of the magnetic orders.", "r²SCAN's large moments can open a gap in a chalcogenide or pnictide of Fe, Co or Ni that is really a metal, as FeSe is, though a real gap may also be over twice as wide.", "r²SCAN+rVV10 can choose the wrong magnetic order, or give one to a crystal that really has none.", "r²SCAN puts the magnetic metals Cr, Fe and Co too low in energy beside many of their compounds, so this crystal's energy above the hull may be too high."], "caution": "The crystal's structure or ground state is in some doubt; see the notes after the results.", "values": {"band_gap_eV": 0.74, "gap_type": "between opposite spins", "valence_top_at": "zone-boundary point k = (0.5, 0, 0.5)", "conduction_bottom_at": "zone-boundary point k = (0, 0.5, 1)", "least_direct_gap_eV": 1.18, "least_direct_gap_at": "near k = (0.25, 0.25, 0)", "band_gap_with_spin_orbit_eV": null, "sizes_of_the_largest_moments_within_atomic_spheres_μB": {"Co": 1.3, "Pa": 0.82}}, "structure": {"cell": {"a": 4.339, "c": 20.913}, "sites": [["Co", "3a", 0, 0, 0], ["Pa", "3a", 0, 0, 0.3749], ["Te", "3a", 0, 0, 0.1258], ["Te", "3a", 0, 0, 0.6134]], "relaxed_in": "r²SCAN+rVV10", "starting_structure": "a calculated one from the Alexandria database"}, "ground_state": {"method": "r²SCAN+rVV10", "program": "dft", "energy_above_hull_meV_per_atom": 151, "band_gap_eV": 0.51, "band_gap_with_spin_orbit_eV": 0.45, "magnetic_order": "ferrimagnetic"}, "notes_on_the_results": {"notes": ["The valence top is in the spin of the negative moments, and the conduction bottom in the other.", "HSE06 with spin–orbit coupling isn't set up here for magnets. The change that the coupling makes in r²SCAN+rVV10 would leave a gap of 0.67 eV, but what it does to this partly filled shell there needn't hold in HSE06.", "The remaining notes are on the crystal's structure and ground state.", "The ground state's moments on protactinium are the spins alone, without the orbital moments that spin–orbit coupling brings. The real moments on protactinium, and their order, may be quite different, or they may vanish."]}, "run_times": {"this_property": ["HSE06 single point with band energies, 3 runs (4 atoms, 64 k-points, spin-polarised): from 87 s (bands at 5 k-points) to 3.2 min (bands at 1 k-point) on 16 vCPUs (AMD EPYC), summing to 6.6 min.", "PBEsol+U single point, 3 runs (4 atoms, 25 k-points, spin-polarised): 3 to 20 s each on 4 vCPUs (AMD EPYC), summing to 35 s.", "PBEsol+U search for the lowest filling of the orbitals (4 atoms, 25 k-points, spin-polarised, light settings): 7 s on 4 vCPUs (AMD EPYC).", "Together these used 1.8 vCPU-hours."]}}